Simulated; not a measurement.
{"formula": "Na2Ca3BiO6", "space_group": "C2/m", "property": "Bader charges", "method": {"name": "r²SCAN, with Bader's analysis of the density", "program": "our DFT code", "known_error": "In our tests on over 100 crystals, our DFT code's and VASP's mean charges of an element differed by 0.01 e in the median, and by about 0.3 e at most, in perchlorates, where our DFT code's match a calculation with all the electrons."}, "notes": ["A Bader charge is not an oxidation state: in a salt it's usually smaller, and in an alloy it also counts how the atoms share the space.", "Our own script averages the atoms' charges, and gives any maximum of the density on a bond between two like atoms of a non-metal or metalloid to those atoms.", "Electrons between the atoms, as in an electride, count as an atom's unless the density has a maximum there.", "The values leave out spin–orbit coupling.", "The remaining notes are on the crystal's structure and ground state.", "Without a U, r²SCAN can turn an insulating oxide or halide with moments into a metal.", "r²SCAN can give a metal moments that are too large, or that the real one lacks, and can choose the wrong order."], "caution": "The crystal's structure or ground state is in some doubt; see the notes after the results.", "structure": {"cell": {"a": 5.891, "b": 10.172, "c": 5.788, "beta": 109.79}, "sites": [["Na", "4g", 0, 0.1659, 0], ["Ca", "2c", 0, 0, 0.5], ["Ca", "4h", 0, 0.3283, 0.5], ["Bi", "2b", 0, 0.5, 0], ["O", "4i", 0.2735, 0, 0.2524], ["O", "8j", 0.2425, 0.343, 0.2563]], "relaxed_in": "r²SCAN", "starting_structure": "a calculated one from the Alexandria database"}, "values": {"mean_charges_e": {"Na": 0.86, "Ca": 1.54, "Bi": 2.01, "O": -1.39}, "mean_basin_volumes_Å3": {"Na": 8.0, "Ca": 11.6, "Bi": 16.4, "O": 16.0}}, "ground_state": {"method": "r²SCAN", "program": "our DFT code", "energy_above_hull_meV_per_atom": 53, "magnetic_order": "ferromagnetic", "kind_of_order_is_decided_in_this_method": false}, "notes_on_the_results": {"notes": ["The remaining notes are on the crystal's structure and ground state.", "The magnetic order is undecided, since a rougher run with opposed spins, which are slight within the atomic spheres, ended near or below parallel spins and wasn't followed up.", "By the formula's charges, its Bi has a partly filled s shell, so in the real crystal those ions may split into two valences, and have no moments. In our tests the lowest forms of BaBiO₃, SrBiO₃ and BiO₂ had two Bi sites and no moments."]}, "run_times": {"this_property": ["Our DFT code, r²SCAN single point with Bader charges (12 atoms, 576 k-points, spin-polarised): 61 s on 16 vCPUs (Intel Xeon)."]}}